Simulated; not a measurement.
{"series": "A free film of Hf0.5Zr0.5O2 with faces that come from the fluorite cube's {111}, 2 layers of cations thick, at its crystal's own lattice, bare", "what_changes": "the phase and its face", "about": "These values are gathered from the members' own records, and the series may have further members that aren't given here. A pair of members is compared in the methods that have both. The methods disagree on it if two put it in opposite orders, each by more than any stated margin, and it's otherwise too close to tell if one is within that margin. Signs are counted likewise. A percentage is null where the mean size is within the margin. Agreement between methods doesn't show that they're right.", "quantities": [{"quantity": "the mean surface energy of its two faces, in J/m²", "methods_and_checks": ["Single points, in VASP unless another code is named, on r²SCAN+rVV10 structures that the learned potential PET-MAD searched, at 0 K with static nuclei. One-shot HSE06 is HSE06's energy and levels on r²SCAN+rVV10's orbitals, without self-consistency. r²SCAN+rVV10's bare surface energies, as means over Wulff shapes, against 17 measured on oxides, nearly all by calorimetry on powders: 28% off on average (our mark is 25%), and 7 are too large in size; the changes between them are 79% off (mark 50%), and 37 of 49 go the right way. This missed our marks. The measurements disagree too: monoclinic ZrO2 has 3.45 J/m² by its heat of solution (Radha et al., 2009), and 1.93 by that of adsorbing water (Drazin and Castro, 2015). r²SCAN+rVV10's shifts of the outer atoms, against 18 from diffraction on TiO2, Al2O3, MgO and ZnO: 64% off on average (our mark is 40%), and 12 are too large in size; 16 of 18 have the right sign. This missed our marks. A search with twice the effort, from another seed, found a lower form, by over 0.02 J/m², in 0 of 40 bare films that keep their phase. The largest gain was 0.00 J/m², or 0% of their mean surface energy. The records give the forms so found, but a film with no such start may have missed as much."], "members": [{"member": "antipolar orthorhombic (Pbca), (211)", "note": "A film that we count as having left this phase is 0.06 J/m² lower in r²SCAN+rVV10.", "r²SCAN+rVV10": 1.539, "r²SCAN": 1.303, "PBEsol": 1.24, "LDA": 1.484, "one-shot HSE06": 1.191}, {"member": "monoclinic (P2₁/c), (-111)", "r²SCAN+rVV10": 1.384, "r²SCAN": 1.166, "PBEsol": 1.099, "LDA": 1.312, "one-shot HSE06": 1.054, "HSE06": 1.052}, {"member": "monoclinic (P2₁/c), (111)", "r²SCAN+rVV10": 1.598, "r²SCAN": 1.381, "PBEsol": 1.312, "LDA": 1.553, "one-shot HSE06": 1.271, "HSE06": 1.269}, {"member": "non-polar orthorhombic (Pbcn), (111)", "note": "A film that we count as having left this phase is 0.09 J/m² lower in r²SCAN+rVV10.", "r²SCAN+rVV10": 1.563, "r²SCAN": 1.368, "PBEsol": 1.266, "LDA": 1.466, "one-shot HSE06": 1.272, "HSE06": 1.269}, {"member": "polar orthorhombic (Pca2₁), (111)", "note": "Its faces have over 11 μC/cm² of uncancelled charge. Its polar shift is only rough, and can be off by up to 40% of the crystal's. It's taken from its middle cations' bonded anions alone, as the film is too thin or too rearranged for their whole cages."}, {"member": "tetragonal (P4₂/nmc), (101)", "r²SCAN+rVV10": 1.434, "r²SCAN": 1.214, "PBEsol": 1.159, "LDA": 1.387, "one-shot HSE06": 1.123, "HSE06": 1.12}], "agreement": {"margin": 0.02, "all methods": {"on_each_member's_sign": {"agree": 5, "disagree": 0}, "on_each_pair's_order": {"agree": 8, "disagree": 0, "too_close_to_tell": 2}}, "r²SCAN against r²SCAN+rVV10": {"on_each_member's_sign": {"agree": 5, "disagree": 0}, "on_each_pair's_order": {"agree": 9, "disagree": 0, "too_close_to_tell": 1}, "mean_difference": -0.217, "mean_absolute_difference_as_percent_of_the_mean_size": 14.4, "mean_absolute_difference_in_changes_between_members_as_percent_of_their_mean_size": 15.3}, "PBEsol against r²SCAN+rVV10": {"on_each_member's_sign": {"agree": 5, "disagree": 0}, "on_each_pair's_order": {"agree": 10, "disagree": 0}, "mean_difference": -0.288, "mean_absolute_difference_as_percent_of_the_mean_size": 19.2, "mean_absolute_difference_in_changes_between_members_as_percent_of_their_mean_size": 10.8}, "LDA against r²SCAN+rVV10": {"on_each_member's_sign": {"agree": 5, "disagree": 0}, "on_each_pair's_order": {"agree": 9, "disagree": 0, "too_close_to_tell": 1}, "mean_difference": -0.0632, "mean_absolute_difference_as_percent_of_the_mean_size": 4.2, "mean_absolute_difference_in_changes_between_members_as_percent_of_their_mean_size": 23.2}, "one-shot HSE06 against r²SCAN+rVV10": {"on_each_member's_sign": {"agree": 5, "disagree": 0}, "on_each_pair's_order": {"agree": 9, "disagree": 0, "too_close_to_tell": 1}, "mean_difference": -0.321, "mean_absolute_difference_as_percent_of_the_mean_size": 21.4, "mean_absolute_difference_in_changes_between_members_as_percent_of_their_mean_size": 23.9}, "HSE06 against r²SCAN+rVV10": {"on_each_member's_sign": {"agree": 4, "disagree": 0}, "on_each_pair's_order": {"agree": 5, "disagree": 0, "too_close_to_tell": 1}, "mean_difference": -0.317, "mean_absolute_difference_as_percent_of_the_mean_size": 21.2, "mean_absolute_difference_in_changes_between_members_as_percent_of_their_mean_size": 16.7}}}, {"quantity": "the film's energy over the compound's usual crystal, in meV per cation", "methods_and_checks": ["Single points, in VASP unless another code is named, on r²SCAN+rVV10 structures that the learned potential PET-MAD searched, at 0 K with static nuclei. One-shot HSE06 is HSE06's energy and levels on r²SCAN+rVV10's orbitals, without self-consistency. r²SCAN+rVV10's bare surface energies, as means over Wulff shapes, against 17 measured on oxides, nearly all by calorimetry on powders: 28% off on average (our mark is 25%), and 7 are too large in size; the changes between them are 79% off (mark 50%), and 37 of 49 go the right way. This missed our marks. The measurements disagree too: monoclinic ZrO2 has 3.45 J/m² by its heat of solution (Radha et al., 2009), and 1.93 by that of adsorbing water (Drazin and Castro, 2015). r²SCAN+rVV10's shifts of the outer atoms, against 18 from diffraction on TiO2, Al2O3, MgO and ZnO: 64% off on average (our mark is 40%), and 12 are too large in size; 16 of 18 have the right sign. This missed our marks. A search with twice the effort, from another seed, found a lower form, by over 0.02 J/m², in 0 of 40 bare films that keep their phase. The largest gain was 0.00 J/m², or 0% of their mean surface energy. The records give the forms so found, but a film with no such start may have missed as much."], "members": [{"member": "antipolar orthorhombic (Pbca), (211)", "note": "A film that we count as having left this phase is 0.06 J/m² lower in r²SCAN+rVV10.", "r²SCAN+rVV10": 1105.0, "r²SCAN": 958.4, "PBEsol": 914.1, "LDA": 1071.8, "one-shot HSE06": 893.2}, {"member": "monoclinic (P2₁/c), (-111)", "r²SCAN+rVV10": 949.7, "r²SCAN": 799.8, "PBEsol": 753.8, "LDA": 900.4, "one-shot HSE06": 723.1, "HSE06": 721.5}, {"member": "monoclinic (P2₁/c), (111)", "r²SCAN+rVV10": 1221.2, "r²SCAN": 1055.9, "PBEsol": 1002.9, "LDA": 1186.7, "one-shot HSE06": 971.4, "HSE06": 969.6}, {"member": "non-polar orthorhombic (Pbcn), (111)", "note": "A film that we count as having left this phase is 0.09 J/m² lower in r²SCAN+rVV10.", "r²SCAN+rVV10": 1311.2, "r²SCAN": 1140.0, "PBEsol": 1101.2, "LDA": 1301.0, "one-shot HSE06": 1042.3, "HSE06": 1041.6}, {"member": "polar orthorhombic (Pca2₁), (111)", "note": "Its faces have over 11 μC/cm² of uncancelled charge. Its polar shift is only rough, and can be off by up to 40% of the crystal's. It's taken from its middle cations' bonded anions alone, as the film is too thin or too rearranged for their whole cages.", "r²SCAN+rVV10": 1122.2, "r²SCAN": 975.3, "PBEsol": 931.1, "LDA": 1087.5, "one-shot HSE06": 907.9, "HSE06": 906.2}, {"member": "tetragonal (P4₂/nmc), (101)", "r²SCAN+rVV10": 1103.5, "r²SCAN": 967.8, "PBEsol": 921.8, "LDA": 1060.1, "one-shot HSE06": 915.8, "HSE06": 913.0}], "agreement": {"margin": 3.0, "all methods": {"on_each_member's_sign": {"agree": 6, "disagree": 0}, "on_each_pair's_order": {"agree": 13, "disagree": 2}}, "r²SCAN against r²SCAN+rVV10": {"on_each_member's_sign": {"agree": 6, "disagree": 0}, "on_each_pair's_order": {"agree": 14, "disagree": 0, "too_close_to_tell": 1}, "mean_difference": -153.0, "mean_absolute_difference_as_percent_of_the_mean_size": 13.4, "mean_absolute_difference_in_changes_between_members_as_percent_of_their_mean_size": 10.9}, "PBEsol against r²SCAN+rVV10": {"on_each_member's_sign": {"agree": 6, "disagree": 0}, "on_each_pair's_order": {"agree": 14, "disagree": 0, "too_close_to_tell": 1}, "mean_difference": -198.0, "mean_absolute_difference_as_percent_of_the_mean_size": 17.4, "mean_absolute_difference_in_changes_between_members_as_percent_of_their_mean_size": 11.3}, "LDA against r²SCAN+rVV10": {"on_each_member's_sign": {"agree": 6, "disagree": 0}, "on_each_pair's_order": {"agree": 14, "disagree": 0, "too_close_to_tell": 1}, "mean_difference": -34.2, "mean_absolute_difference_as_percent_of_the_mean_size": 3.0, "mean_absolute_difference_in_changes_between_members_as_percent_of_their_mean_size": 10.4}, "one-shot HSE06 against r²SCAN+rVV10": {"on_each_member's_sign": {"agree": 6, "disagree": 0}, "on_each_pair's_order": {"agree": 13, "disagree": 1, "too_close_to_tell": 1}, "mean_difference": -227.0, "mean_absolute_difference_as_percent_of_the_mean_size": 19.9, "mean_absolute_difference_in_changes_between_members_as_percent_of_their_mean_size": 24.4}, "HSE06 against r²SCAN+rVV10": {"on_each_member's_sign": {"agree": 5, "disagree": 0}, "on_each_pair's_order": {"agree": 9, "disagree": 1}, "mean_difference": -231.0, "mean_absolute_difference_as_percent_of_the_mean_size": 20.3, "mean_absolute_difference_in_changes_between_members_as_percent_of_their_mean_size": 23.1}}}, {"quantity": "the film's gap, in eV", "methods_and_checks": ["Single points, in VASP unless another code is named, on r²SCAN+rVV10 structures that the learned potential PET-MAD searched, at 0 K with static nuclei. One-shot HSE06 is HSE06's energy and levels on r²SCAN+rVV10's orbitals, without self-consistency. The crystals' ionisation energies in HSE06, one-shot or self-consistent, against 9 from photoemission on oxides and GaN: 7% off on average (our mark is 10%), and 3 are too large in size; the changes between them are 71% off (mark 50%), and 24 of 27 go the right way. This missed our marks. A search with twice the effort, from another seed, found a lower form, by over 0.02 J/m², in 0 of 40 bare films that keep their phase. The largest gain was 0.00 J/m², or 0% of their mean surface energy. The records give the forms so found, but a film with no such start may have missed as much. One-shot gaps are wider than self-consistent ones by 10% in TiO2, 32% in CeO2, and within 5% of them in our other compounds that had both."], "members": [{"member": "antipolar orthorhombic (Pbca), (211)", "note": "A film that we count as having left this phase is 0.06 J/m² lower in r²SCAN+rVV10.", "r²SCAN+rVV10": 4.08, "one-shot HSE06": 5.29}, {"member": "monoclinic (P2₁/c), (-111)", "r²SCAN+rVV10": 4.25, "one-shot HSE06": 5.46, "HSE06": 5.35}, {"member": "monoclinic (P2₁/c), (111)", "r²SCAN+rVV10": 4.42, "one-shot HSE06": 5.63, "HSE06": 5.51}, {"member": "non-polar orthorhombic (Pbcn), (111)", "note": "A film that we count as having left this phase is 0.09 J/m² lower in r²SCAN+rVV10.", "r²SCAN+rVV10": 4.3, "one-shot HSE06": 5.46, "HSE06": 5.31}, {"member": "polar orthorhombic (Pca2₁), (111)", "note": "Its faces have over 11 μC/cm² of uncancelled charge. Its polar shift is only rough, and can be off by up to 40% of the crystal's. It's taken from its middle cations' bonded anions alone, as the film is too thin or too rearranged for their whole cages.", "r²SCAN+rVV10": 3.99, "one-shot HSE06": 5.2, "HSE06": 5.06}, {"member": "tetragonal (P4₂/nmc), (101)", "r²SCAN+rVV10": 4.48, "one-shot HSE06": 5.71, "HSE06": 5.59}], "agreement": {"margin": 0.05, "all methods": {"on_each_member's_sign": {"agree": 6, "disagree": 0}, "on_each_pair's_order": {"agree": 14, "disagree": 0, "too_close_to_tell": 1}}, "one-shot HSE06 against r²SCAN+rVV10": {"on_each_member's_sign": {"agree": 6, "disagree": 0}, "on_each_pair's_order": {"agree": 14, "disagree": 0, "too_close_to_tell": 1}, "mean_difference": 1.2, "mean_absolute_difference_as_percent_of_the_mean_size": 28.3, "mean_absolute_difference_in_changes_between_members_as_percent_of_their_mean_size": 9.9}, "HSE06 against r²SCAN+rVV10": {"on_each_member's_sign": {"agree": 5, "disagree": 0}, "on_each_pair's_order": {"agree": 9, "disagree": 0, "too_close_to_tell": 1}, "mean_difference": 1.08, "mean_absolute_difference_as_percent_of_the_mean_size": 25.1, "mean_absolute_difference_in_changes_between_members_as_percent_of_their_mean_size": 20.0}}}, {"quantity": "the crystal's ionisation energy through the film's faces, as their mean, in eV", "methods_and_checks": ["Single points, in VASP unless another code is named, on r²SCAN+rVV10 structures that the learned potential PET-MAD searched, at 0 K with static nuclei. One-shot HSE06 is HSE06's energy and levels on r²SCAN+rVV10's orbitals, without self-consistency. The crystals' ionisation energies in HSE06, one-shot or self-consistent, against 9 from photoemission on oxides and GaN: 7% off on average (our mark is 10%), and 3 are too large in size; the changes between them are 71% off (mark 50%), and 24 of 27 go the right way. This missed our marks. A search with twice the effort, from another seed, found a lower form, by over 0.02 J/m², in 0 of 40 bare films that keep their phase. The largest gain was 0.00 J/m², or 0% of their mean surface energy. The records give the forms so found, but a film with no such start may have missed as much. One-shot gaps are wider than self-consistent ones by 10% in TiO2, 32% in CeO2, and within 5% of them in our other compounds that had both."], "members": [{"member": "antipolar orthorhombic (Pbca), (211)", "note": "A film that we count as having left this phase is 0.06 J/m² lower in r²SCAN+rVV10.", "r²SCAN+rVV10": 7.37, "one-shot HSE06": 8.13}, {"member": "monoclinic (P2₁/c), (-111)", "r²SCAN+rVV10": 7.02, "one-shot HSE06": 7.75, "HSE06": 7.72}, {"member": "monoclinic (P2₁/c), (111)", "r²SCAN+rVV10": 7.26, "one-shot HSE06": 8.0, "HSE06": 7.97}, {"member": "non-polar orthorhombic (Pbcn), (111)", "note": "A film that we count as having left this phase is 0.09 J/m² lower in r²SCAN+rVV10.", "r²SCAN+rVV10": 7.46, "one-shot HSE06": 8.22, "HSE06": 8.21}, {"member": "polar orthorhombic (Pca2₁), (111)", "note": "Its faces have over 11 μC/cm² of uncancelled charge. Its polar shift is only rough, and can be off by up to 40% of the crystal's. It's taken from its middle cations' bonded anions alone, as the film is too thin or too rearranged for their whole cages."}, {"member": "tetragonal (P4₂/nmc), (101)", "r²SCAN+rVV10": 7.68, "one-shot HSE06": 8.39, "HSE06": 8.35}], "agreement": {"margin": 0.05, "all methods": {"on_each_member's_sign": {"agree": 5, "disagree": 0}, "on_each_pair's_order": {"agree": 10, "disagree": 0}}, "one-shot HSE06 against r²SCAN+rVV10": {"on_each_member's_sign": {"agree": 5, "disagree": 0}, "on_each_pair's_order": {"agree": 10, "disagree": 0}, "mean_difference": 0.74, "mean_absolute_difference_as_percent_of_the_mean_size": 10.1, "mean_absolute_difference_in_changes_between_members_as_percent_of_their_mean_size": 8.6}, "HSE06 against r²SCAN+rVV10": {"on_each_member's_sign": {"agree": 4, "disagree": 0}, "on_each_pair's_order": {"agree": 6, "disagree": 0}, "mean_difference": 0.708, "mean_absolute_difference_as_percent_of_the_mean_size": 9.6, "mean_absolute_difference_in_changes_between_members_as_percent_of_their_mean_size": 11.5}}}, {"quantity": "the mean surface stress, in N/m", "methods_and_checks": ["Single points, in VASP unless another code is named, on r²SCAN+rVV10 structures that the learned potential PET-MAD searched, at 0 K with static nuclei. One-shot HSE06 is HSE06's energy and levels on r²SCAN+rVV10's orbitals, without self-consistency. It hasn't been checked against measurements. A search with twice the effort, from another seed, found a lower form, by over 0.02 J/m², in 0 of 40 bare films that keep their phase. The largest gain was 0.00 J/m², or 0% of their mean surface energy. The records give the forms so found, but a film with no such start may have missed as much."], "members": [{"member": "antipolar orthorhombic (Pbca), (211)", "note": "A film that we count as having left this phase is 0.06 J/m² lower in r²SCAN+rVV10.", "r²SCAN+rVV10": 3.81}, {"member": "monoclinic (P2₁/c), (-111)", "r²SCAN+rVV10": 3.07}, {"member": "monoclinic (P2₁/c), (111)", "r²SCAN+rVV10": 3.6}, {"member": "non-polar orthorhombic (Pbcn), (111)", "note": "A film that we count as having left this phase is 0.09 J/m² lower in r²SCAN+rVV10.", "r²SCAN+rVV10": 2.66}, {"member": "polar orthorhombic (Pca2₁), (111)", "note": "Its faces have over 11 μC/cm² of uncancelled charge. Its polar shift is only rough, and can be off by up to 40% of the crystal's. It's taken from its middle cations' bonded anions alone, as the film is too thin or too rearranged for their whole cages."}, {"member": "tetragonal (P4₂/nmc), (101)", "r²SCAN+rVV10": 5.56}]}]}